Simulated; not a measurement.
{"formula": "Tl2AgAl3F12", "space_group": "R-3m", "property": "spin–orbit splittings at the band edges", "method": {"name": "r²SCAN with spin–orbit coupling", "program": "dft", "known_error": "In our tests on 11 semiconductors with no atom heavier than tellurium, r²SCAN's split-off energies were typically 5% under the measured ones (in Carrier and Wei, arXiv:cond-mat/0403409), while its gaps are usually too narrow, and its spin splittings have had only one test against measurement (Sakano et al., arXiv:1205.3005)."}, "notes": ["The bands, and so the gap, were made self-consistent with spin–orbit coupling, with no atom moved.", "The crystal has an inversion, which with time reversal keeps every level twofold, so no band's spins are split.", "Coordinates of k are in the reciprocal axes of the conventional cell.", "The remaining notes are on the crystal's structure and ground state.", "r²SCAN puts Cu's and Ag's filled d levels too high, so such a compound's gap is typically 1 to 2 eV too narrow, and can close.", "With spin–orbit coupling a gap in r²SCAN is usually too narrow, so it needn't be nearer the real one than the gap without."], "structure": {"cell": {"a": 7.014, "c": 17.598}, "sites": [["Tl", "6c", 0, 0, 0.3723], ["Ag", "3a", 0, 0, 0], ["Al", "9d", 0.5, 0, 0.5], ["F", "18h", 0.1239, 0.8761, 0.1594], ["F", "18h", 0.1537, 0.8463, 0.7331]], "relaxed_in": "r²SCAN", "starting_structure": "a calculated one from the Alexandria database"}, "values": {"r²SCAN_gap_without_the_coupling_eV": 4.16, "r²SCAN_gap_with_the_coupling_eV": 3.88, "valence_top_at": "zone-boundary point k = (0, 0, 1.5)", "conduction_bottom_at": "near k = (0.41, 0.18, 0.46)", "valence_spin_splitting_meV": 0, "valence_spin_splitting_coefficient_α_eV_Å": 0, "conduction_spin_splitting_meV": 0, "conduction_spin_splitting_coefficient_α_eV_Å": 0}, "ground_state": {"method": "r²SCAN", "program": "dft", "energy_above_hull_meV_per_atom": 0, "magnetic_order": "none"}, "notes_on_the_results": {"notes": ["Without the coupling, neither edge is a threefold level that lies clear of the other bands, so no split-off energy is given."]}, "run_times": {"this_property": ["r²SCAN+SOC single point with band energies (18 atoms, 50 k-points, with a search for the band edges over many further k-points): 12 s on 16 vCPUs (AMD EPYC)."]}}